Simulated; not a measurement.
{"formula": "LaYPtAu", "space_group": "Amm2", "property": "Bader charges", "method": {"name": "r²SCAN, with Bader's analysis of the density", "program": "our DFT code", "known_error": "In our tests on over 100 crystals, our DFT code's and VASP's mean charges of an element differed by 0.01 e in the median, and by about 0.3 e at most, in perchlorates, where our DFT code's match a calculation with all the electrons."}, "notes": ["A Bader charge is not an oxidation state: in a salt it's usually smaller, and in an alloy it also counts how the atoms share the space.", "Our own script averages the atoms' charges, and gives any maximum of the density on a bond between two like atoms of a non-metal or metalloid to those atoms.", "Electrons between the atoms, as in an electride, count as an atom's unless the density has a maximum there.", "The values leave out spin–orbit coupling."], "values": {"mean_charges_e": {"La": 1.5, "Y": 1.74, "Pt": -1.75, "Au": -1.49}, "mean_basin_volumes_Å3": {"La": 21.8, "Y": 16.4, "Pt": 31.1, "Au": 29.6}}, "structure": {"cell": {"a": 4.718, "b": 3.905, "c": 10.733}, "sites": [["La", "2a", 0, 0, 0], ["Y", "2b", 0.5, 0, 0.2748], ["Pt", "2a", 0, 0, 0.7286], ["Au", "2b", 0.5, 0, 0.5561]], "relaxed_in": "r²SCAN", "starting_structure": "a calculated one from the Alexandria database"}, "ground_state": {"method": "r²SCAN", "program": "our DFT code", "energy_above_hull_meV_per_atom": 37, "magnetic_order": "none"}, "run_times": {"this_property": ["Our DFT code, r²SCAN single point with Bader charges (4 atoms, 2,240 k-points): 52 s on 4 vCPUs (AMD EPYC)."]}}